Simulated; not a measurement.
{"formula": "LuMnF5", "space_group": "C2/c", "property": "effective masses", "method": {"name": "r²SCAN+U without spin–orbit coupling or phonons, as the bare bands' conductivity masses, averaged over each edge's carriers at 300 K", "program": "The DFT code and BoltzTraP2 26.3.1"}, "notes": ["A carrier's mass is the harmonic mean over directions.", "The distance to the next band is the least at one k-point, among the states within 0.1 eV of the edge.", "Spin–orbit coupling on its heavy atoms can change the masses markedly.", "r²SCAN puts lutetium's filled 4f level too high, so it may form the valence top here or mix into it, where a real crystal's doesn't.", "The moments are held in their order, which a real crystal may have lost at 300 K. Another order, even of nearly the same energy, can halve or double a heavy mass.", "Values are capped at 50 mₑ. A heavier mass is only rough, and the interpolation's noise can make it far too light.", "These masses can depend strongly on the U, and with the same U two codes differed by a quarter in one of our tests. Real carriers in such a crystal may hop as small polarons, which are left out.", "Coordinates of k are in the reciprocal axes of the conventional cell.", "The remaining notes are on the crystal's structure and ground state.", "In our tests on five chlorides and bromides, the gap in r²SCAN with a U was up to 1.5 eV too narrow. We have tested no fluoride, whose gap may be several eV too narrow.", "r²SCAN+U can choose the wrong magnetic order, or give one to a crystal that really has none."], "caution": "Some of these results are doubtful; see the notes after them.", "structure": {"cell": {"a": 9.113, "b": 6.632, "c": 8.062, "beta": 116.55}, "sites": [["Lu", "4a", 0, 0, 0], ["Mn", "4e", 0, 0.4755, 0.25], ["F", "4e", 0, 0.1203, 0.25], ["F", "8f", 0.0289, 0.3073, 0.9502], ["F", "8f", 0.2546, 0.0522, 0.6432]], "relaxed_in": "r²SCAN+U (U = 1.7 eV on Mn)", "starting_structure": "a calculated one from the Open Quantum Materials Database"}, "values": {"electron_mass_mₑ": 0.6, "electron_masses_by_direction_mₑ": {"at 4° from c": 0.57, "along b": 0.58, "at 4° from the normal to the bc plane": 0.65}, "electron_density_of_states_mass_mₑ": 0.59, "effective_density_of_conduction_states_at_300_K_per_cm3": 1.1e+19, "conduction_bottom_at": "Γ", "distance_to_the_next_conduction_band_of_its_spin_eV": 1.46, "hole_mass_mₑ": "over 50", "hole_masses_by_direction_mₑ": {"at 19° from a": "over 50", "at 19° from the normal to the ab plane": "over 50", "along b": "over 50"}, "hole_density_of_states_mass_mₑ": 30, "effective_density_of_valence_states_at_300_K_per_cm3": 4.1e+21, "valence_top_at": "zone-boundary point k = (0, 0, 0.5)", "distance_to_the_next_valence_band_of_its_spin_eV": 0.85}, "ground_state": {"method": "r²SCAN+U", "program": "dft", "energy_above_hull_meV_per_atom": 108, "magnetic_order": "antiferromagnetic"}, "notes_on_the_results": {"notes": ["Holes, whose edge lies at the zone-boundary point k = (0, 0, 0.5): 140 mₑ at 19° from a, 170 at 19° from the normal to the ab plane and 270 along b, with a harmonic mean of 180. Their density-of-states mass, with all bands and valleys, is 30.0 mₑ. At the edge's own wavevector, the next band of its spin lies 0.92 eV lower. Among the states within 0.1 eV of the edge, that vertical distance falls to about 0.85 eV."], "on_the_method": {"known_error": "We have no test on magnets or on bands as narrow as its holes', whose masses depend strongly on the functional and the U, and whose real carriers often hop as small polarons."}}, "run_times": {"this_property": ["r²SCAN+U single point with band energies, 5 runs (14 atoms, 189 k-points, spin-polarised): from 40 s (bands at 76 k-points) to 2.0 min (bands at 320 k-points) on 16 vCPUs (Intel Xeon), summing to 6.2 min.", "BoltzTraP2, band interpolation and Boltzmann transport (14 atoms, 4 bands, 290 irreducible k-points): 4 s on 4 vCPUs (Intel Xeon).", "Together these used 1.7 vCPU-hours."]}}